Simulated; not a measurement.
{"formula": "Sr2CrN3", "space_group": "P-1", "property": "relaxed structure and formation energy", "method": {"name": "r²SCAN", "program": "dft", "known_error": "On compounds other than oxides and halides in our tests, it missed measured formation enthalpies by 0.06 eV per atom and volumes by 1.6% on average. Its competing phases and elements may have used any of our builds. Put on one zero, their energies agreed within 0.13 meV per atom in nine of ten, but about one magnetic run in fifty ended in another state."}, "notes": ["A learned potential took the relaxation's first steps, and DFT finished it. No distortion of lower symmetry was looked for, except any that an order of spins or orbitals brings, so the crystal may be unstable against one.", "The hull is built from a list of measured and predicted phases of these elements, in the same method. Most of those were relaxed by a learned potential and then loosely by DFT, which in a few left the potential's cell as it was.", "In our tests the cohesive energies of 22 transition metals missed by 0.4 eV per atom on average, and a compound carries its elements' errors in proportion.", "A label such as Sr1 counts that element's sites, in the structure's order.", "The formation energy is relative to fcc Sr (ferromagnetic in r²SCAN, unlike the real metal; the moments lower that metal by about 8 meV per Sr atom), antiferromagnetic bcc Cr and N₂ molecules."], "caution": "Some of these results are doubtful; see the notes after them.", "structure": {"cell": {"a": 5.716, "b": 5.952, "c": 6.644, "alpha": 72.94, "beta": 67.99, "gamma": 64.38}, "sites": [["Sr", "2i", 0.0839, 0.1851, 0.1699], ["Sr", "2i", 0.3416, 0.557, 0.3032], ["Cr", "2i", 0.3617, 0.0575, 0.6819], ["N", "2i", 0.1327, 0.3542, 0.7372], ["N", "2i", 0.3089, 0.9163, 0.4923], ["N", "2i", 0.4003, 0.8377, 0.909]], "relaxed_in": "r²SCAN", "before_relaxation": {"source": "a measured one from the Crystallography Open Database", "space_group": "P-1", "cell": {"a": 5.718, "b": 5.954, "c": 6.659, "alpha": 72.72, "beta": 68.02, "gamma": 64.44}, "sites": [["Sr", "2i", 0.084, 0.1842, 0.1708], ["Sr", "2i", 0.3431, 0.5544, 0.3049], ["Cr", "2i", 0.3599, 0.0582, 0.6837], ["N", "2i", 0.129, 0.3568, 0.7391], ["N", "2i", 0.309, 0.9133, 0.4924], ["N", "2i", 0.3997, 0.8369, 0.9122]]}}, "values": {"formation_energy_eV_per_atom": -1.094, "energy_above_hull_meV_per_atom": 0, "cohesive_energy_eV_per_atom": 4.67, "band_gap_eV": 0.93, "gap_is_direct": false, "least_direct_gap_eV": 1.0, "density_g_per_cm3": 4.79, "volume_Å3_per_atom": 15.55, "magnetic_order": "none", "dimensions_of_bonding": 3, "is_polar": false, "nearest_neighbours_Å": {"Cr–N": 1.7, "Sr–N": 2.63}, "neighbours": {"Sr1": "7 N at 2.63 to 3.07 Å", "Sr2": "7 N at 2.63 to 3.17 Å [2 more N at 3.71 to 3.76 Å]", "Cr": "4 N at 1.70 to 1.87 Å and 1 Cr at 2.45 Å [CrN₄ tetrahedron, uneven bonds, angles 98 to 117°]", "N1": "1 Cr at 1.73 Å and 5 Sr (4 at 2.63 to 2.80 and 1 at 3.17 Å)", "N2": "2 Cr at 1.85 and 1.87 Å (82° apart) and 4 Sr at 2.65 to 2.95 Å", "N3": "1 Cr at 1.70 Å and 5 Sr at 2.65 to 3.07 Å"}, "shortest_distances_of_other_pairs_Å": {"Sr–Cr": 3.16, "Sr–Sr": 3.35}, "lowest_mixture_of_other_formulas": [{"formula": "Sr5Cr2N7", "space_group": "P-1", "share_of_atoms": 0.933, "formation_energy_eV_per_atom": -1.092, "structure_is_by_analogy": true}, {"formula": "CrN", "space_group": "Fm-3m", "share_of_atoms": 0.067, "formation_energy_eV_per_atom": -0.862, "structure_is_from": "the Materials Project"}], "energy_above_that_mixture_meV_per_atom": -18}, "measured": ["Measured at 173 K: a = 5.718 Å, b = 5.954 Å, c = 6.659 Å, α = 72.72°, β = 68.02° and γ = 64.44° (Bailey and DiSalvo, Dalton Transactions, 2003; COD 7012865). The relaxed volume is 0.3% smaller. In the measured cell, the relaxed fractional coordinates put every atom within 0.03 Å of its measured place.", "Measured: volume 15.60 Å³/atom (173 K, diffraction)."], "notes_on_the_results": {"notes": ["Through its 7 N, Sr1 shares a face with 1 Sr, edges with 9 Sr and 3 Cr, and corners with 5 Sr and 3 Cr. Through its 7 N, Sr2 shares faces with 2 Sr, edges with 7 Sr and 3 Cr, and corners with 5 Sr and 3 Cr. Through its 4 N, Cr shares edges with 6 Sr and 1 Cr, and corners with 6 Sr.", "Another structure of this formula, one built by analogy with a form of Sr₂VN₃, in space group Cmce, lies 36 meV per atom above the crystal.", "Not all of this formula's structures in our list were calculated, and another may lie nearer to the crystal in energy than the one that is 36 meV per atom higher.", "The relaxed crystal is itself among the listed phases, and the Materials Project or the COD lists a sample in its space group.", "No lower state came from starting with parallel or opposed spins.", "The band gap is indirect, from a point near k = (0.17, 0.4, −0.06) to a point near k = (0.05, −0.19, 0.15). At their nearest, the two edges' k-points lie 0.27 Å⁻¹ apart. The least direct gap lies at a point near k = (0, 0.28, −0.15). Here k is in the reciprocal axes of the conventional cell.", "At its size, the gap in r²SCAN is typically 20 to 40% too narrow, by our tests, and can be under half the real one."]}, "run_times": {"relaxation_and_ground_state": ["r²SCAN single point, 2 runs (12 atoms): 7 s (80 k-points, light settings) and 15 s (48 k-points, spin-polarised) on 4 vCPUs (AMD EPYC).", "r²SCAN single point, 4 runs (12 atoms): from 7 s (80 k-points, spin-polarised, light settings) to 11 s (256 k-points) on 16 vCPUs (AMD EPYC), summing to 36 s.", "r²SCAN relaxation (12 atoms, 100 k-points, 7 steps): 13 s on 16 vCPUs (AMD EPYC).", "r²SCAN single point with band energies, 3 runs (12 atoms, 120 k-points): from 7 s (bands at 83 k-points) to 11 s (bands at 366 k-points) on 16 vCPUs (AMD EPYC), summing to 25 s.", "Together these used 21 vCPU-minutes."]}}